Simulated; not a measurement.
{"material": "WSe₂ on WSi₂N₄", "family": "stacked monolayers of unlike semiconductors", "design": {"first": "WSi2N4", "second": "WSe2"}, "what": "The band offsets of one monolayer on another. The barrier for an electron is the second sheet's conduction edge less the first's, and for a hole the first's valence edge less the second's. Where a sheet's two faces are of different elements, the one named last faces the other sheet. A polar sheet's free structure may be given either way up. No sheet's stability was tested. Structures are Cartesian, in Å.", "method": "Each free sheet is relaxed in r²SCAN+rVV10 within its structure type, after a rough relaxation in PBEsol. Its band edges against the vacuum are HSE06's, with r²SCAN's shift by spin–orbit coupling. A slightly strained common cell, relaxed in r²SCAN+rVV10, adds the dipole that joining makes. It stands for a twisted or incommensurate stack, on which the spacing and binding depend. The sheets' mixing of states and screening of each other are left out, as are excitons, and an alloy is one ordered cell. All is in VASP, without spin polarisation.", "check_against_measurements": {"summary": "No barrier for electrons was scored against a measurement in this family. Five between dichalcogenides of Mo, W or Pt were missed by 0.07 eV on average (Baranowski 2017, Li 2021, Catanzaro 2023, Zhao 2024, Zhang 2025). The one that was found for another sheet, from MoS₂ into BN, is converted from two measurements for holes that disagree (Xing 2020, Huberich 2026), and the calculation is 1.3 eV under their mean. The barrier for holes failed its check, mostly through doubtful measurements that it missed by up to 2.8 eV, as from WSe₂ into SnS₂ (Zribi 2019). It was 0.4 to 0.5 eV too small into BN from three dichalcogenides (Ulstrup 2019, Sushko 2020, Magorrian 2022), and 0.4 too large from MoSe₂ into PbI₂ (Xiao 2020). From WS₂ into GaS it is 0.97 eV, against 0.58 for stoichiometric GaS and 0.92 for a sulphur-poor film (Lu 2021). The least change below is a guess from those misses. No binding energy was checked.", "properties": {"barrier for electrons": {"bar": "unchecked", "least_change_taken_as_resolved": "0.6 eV"}}, "failed": {"barrier for holes": "an error in a change of 1.12 eV, against a bar of 0.35 and 1.07 for predicting no change, mostly through three doubtful measurements among nine"}}, "caution": "Some of these results are doubtful; see the notes after them.", "first": {"name": "WSi2N4", "formula": "WSi2N4", "structure_type": "seven planes, like MoSi₂N₄", "edges_against_the_facing_vacuum_eV": {"r2SCAN": {"valence": -5.199, "conduction": -2.913}, "HSE06": {"valence": -5.583, "conduction": -2.824}, "HSE06_with_spin_orbit_shift": {"valence": -5.598, "conduction": -2.868}}, "edges_in_this_cell's_zone": ["Γ", "K"], "gap_eV": 2.73, "least_direct_gap_eV": 2.76, "vacuum_rise_from_far_to_facing_side_eV": 0.0, "before_relaxing": {"symbols": ["N", "Si", "N", "W", "N", "Si", "N"], "cell": [[2.9484, 0.0, 0.0], [-1.4742, 2.553389, 0.0], [0.0, 0.0, 21.318539]], "positions": [[1.4742, 0.85113, 7.0], [0.0, 1.70226, 7.643982], [0.0, 1.70226, 9.463982], [0.0, 0.0, 10.659269], [0.0, 1.70226, 11.854557], [0.0, 1.70226, 13.674557], [1.4742, 0.85113, 14.318539]]}, "relaxed": {"symbols": ["N", "Si", "N", "W", "N", "Si", "N"], "cell": [[2.895136, 0.0, 0.0], [-1.447568, 2.507261, 0.0], [0.0, 0.0, 20.969224]], "positions": [[1.447568, 0.835754, 7.0], [0.0, 1.671507, 7.492922], [0.0, 1.671507, 9.227917], [0.0, -0.0, 10.484612], [0.0, 1.671507, 11.741307], [0.0, 1.671507, 13.476302], [1.447568, 0.835754, 13.969224]]}}, "second": {"name": "WSe2", "formula": "WSe2", "structure_type": "trigonal prisms, like MoS₂", "edges_against_the_facing_vacuum_eV": {"r2SCAN": {"valence": -5.308, "conduction": -3.622}, "HSE06": {"valence": -5.493, "conduction": -3.472}, "HSE06_with_spin_orbit_shift": {"valence": -5.248, "conduction": -3.527}}, "edges_in_this_cell's_zone": ["K", "K"], "gap_eV": 1.72, "least_direct_gap_eV": 1.72, "vacuum_rise_from_far_to_facing_side_eV": -0.0, "before_relaxing": {"symbols": ["Se", "W", "Se"], "cell": [[3.3667, 0.0, 0.0], [-1.68335, 2.915648, 0.0], [0.0, 0.0, 17.362545]], "positions": [[-0.0, 1.943765, 7.0], [0.0, 0.0, 8.681272], [-0.0, 1.943765, 10.362545]]}, "relaxed": {"symbols": ["Se", "W", "Se"], "cell": [[3.304491, 0.0, 0.0], [-1.652245, 2.861773, 0.0], [0.0, 0.0, 17.333978]], "positions": [[-0.0, 1.907849, 7.0], [-0.0, 0.0, 8.666989], [-0.0, 1.907849, 10.333978]]}}, "alignment": "type I, with both carriers lowest in WSe₂", "barriers_from_first_into_second_eV": {"electron": -0.528, "hole": -0.482}, "stack": {"principal_strains": [[-0.0057, -0.0057], [0.0058, 0.0058]], "spacing_A": 3.41, "rigid_binding_meV_per_A2": 19.37, "rise_of_second_sheet_by_the_dipole_eV": 0.131, "before_relaxing": {"symbols": ["N", "Si", "N", "W", "N", "Si", "N", "N", "Si", "N", "W", "N", "Si", "N", "N", "Si", "N", "W", "N", "Si", "N", "N", "Si", "N", "W", "N", "Si", "N", "Se", "W", "Se", "Se", "W", "Se", "Se", "W", "Se"], "cell": [[5.757006, 0.0, 0.0], [-2.878502, 4.985713, 0.0], [0.0, 0.0, 27.435202]], "positions": [[1.439251, 0.830953, 7.0], [0.0, 1.661904, 7.492922], [0.0, 1.661904, 9.227917], [0.0, 0.0, 10.484612], [0.0, 1.661904, 11.741307], [0.0, 1.661904, 13.476302], [1.439251, 0.830953, 13.969224], [0.0, 3.323809, 7.0], [-1.439251, 4.154761, 7.492922], [-1.439251, 4.154761, 9.227917], [-1.439251, 2.492857, 10.484612], [-1.439251, 4.154761, 11.741307], [-1.439251, 4.154761, 13.476302], [0.0, 3.323809, 13.969224], [4.317754, 0.830953, 7.0], [2.878503, 1.661904, 7.492922], [2.878503, 1.661904, 9.227917], [2.878503, 0.0, 10.484612], [2.878503, 1.661904, 11.741307], [2.878503, 1.661904, 13.476302], [4.317754, 0.830953, 13.969224], [2.878503, 3.323809, 7.0], [1.439252, 4.154761, 7.492922], [1.439252, 4.154761, 9.227917], [1.439252, 2.492857, 10.484612], [1.439252, 4.154761, 11.741307], [1.439252, 4.154761, 13.476302], [2.878503, 3.323809, 13.969224], [1.269501, 1.831904, 20.435202], [0.31, 3.493809, 18.768213], [1.269501, 1.831904, 17.101224], [4.148004, 0.17, 20.435202], [3.188503, 1.831904, 18.768213], [4.148004, 0.17, 17.101224], [-1.609001, 3.493809, 20.435202], [0.31, 0.17, 18.768213], [-1.609001, 3.493809, 17.101224]]}, "relaxed": {"symbols": ["N", "Si", "N", "W", "N", "Si", "N", "N", "Si", "N", "W", "N", "Si", "N", "N", "Si", "N", "W", "N", "Si", "N", "N", "Si", "N", "W", "N", "Si", "N", "Se", "W", "Se", "Se", "W", "Se", "Se", "W", "Se"], "cell": [[5.757006, 0.0, 0.0], [-2.878502, 4.985713, 0.0], [0.0, 0.0, 27.709347]], "positions": [[1.439304, 0.830983, 7.000095], [4.4e-05, 1.661941, 7.497737], [4.3e-05, 1.661921, 9.230426], [8.3e-05, 2.5e-05, 10.490692], [0.000724, 1.662391, 11.75086], [0.001053, 1.662333, 13.48229], [1.439629, 0.829269, 13.978422], [5.1e-05, 3.323844, 7.0], [-1.439199, 4.154792, 7.497742], [-1.439222, 4.154783, 9.230477], [-1.439196, 2.492849, 10.490535], [-1.43923, 4.154023, 11.751517], [-1.439401, 4.153552, 13.483535], [0.000811, 3.323892, 13.981724], [4.317805, 0.830986, 7.00008], [2.878555, 1.661938, 7.497744], [2.878561, 1.661929, 9.230414], [2.878463, 1.3e-05, 10.490625], [2.878098, 1.662193, 11.750678], [2.877983, 1.662077, 13.481875], [4.31819, 0.832962, 13.975485], [2.878553, 3.323847, 7.000069], [1.439294, 4.154801, 7.497739], [1.439291, 4.154842, 9.230446], [1.439308, 2.49299, 10.490376], [1.439151, 4.154873, 11.751159], [1.439044, 4.155544, 13.482779], [2.876994, 3.323556, 13.980205], [1.269602, 1.831571, 20.70917], [0.309687, 3.493496, 19.050971], [1.268234, 1.834824, 17.388435], [4.147993, 0.170303, 20.709347], [3.188057, 1.831741, 19.048543], [4.147013, 0.166327, 17.389656], [-1.609534, 3.493698, 20.709061], [0.309761, 0.16979, 19.048865], [-1.60655, 3.494319, 17.387643]]}}, "notes_on_the_results": {"warnings": ["One barrier is too near zero for this method to settle the type of alignment."]}, "run_times": ["r²SCAN+rVV10 relaxation of a free sheet in VASP, on 11×11 k-points (7 atoms): 219 s on 16 vCPUs (AMD EPYC).", "r²SCAN and HSE06 bands of a free sheet in VASP, on 18×18 k-points, 2 runs (3 to 7 atoms): 209 to 476 s each on 16 vCPUs (Intel Xeon).", "r²SCAN bands of a free sheet with spin–orbit coupling in VASP, on 36×36 k-points, 2 runs (3 to 7 atoms): 575 to 925 s each on 16 vCPUs (AMD EPYC).", "r²SCAN+rVV10 relaxation of a free sheet in VASP, on 10×10 k-points (3 atoms): 314 s on 16 vCPUs (Intel Xeon).", "r²SCAN+rVV10 search for the stack's spacing in VASP, on 4×4 k-points (37 atoms): 453 s on 16 vCPUs (Intel Xeon).", "r²SCAN+rVV10 relaxation of the stack in VASP, on 4×4 k-points (37 atoms): 454 s on 16 vCPUs (AMD EPYC).", "r²SCAN+rVV10 energy and dipole of the stack in VASP, on 4×4 k-points (37 atoms): 214 s on 16 vCPUs (AMD EPYC).", "r²SCAN+rVV10 energy and dipole of the stack's lower sheet in VASP, on 4×4 k-points (28 atoms): 251 s on 16 vCPUs (Intel Xeon).", "r²SCAN+rVV10 energy and dipole of the stack's upper sheet in VASP, on 4×4 k-points (9 atoms): 141 s on 16 vCPUs (AMD EPYC)."]}